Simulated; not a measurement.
{"formula": "C26H22N4O4", "space_group": "P-1", "property": "effective masses", "method": {"name": "r²SCAN+rVV10 without spin–orbit coupling or phonons, as the bare bands' conductivity masses, averaged over each edge's carriers at 300 K", "program": "The DFT code and BoltzTraP2 26.3.1", "known_error": "We have no test on crystals of molecules, whose masses depend strongly on the functional, and whose real carriers often hop as small polarons."}, "notes": ["A carrier's mass is the harmonic mean over directions.", "The distance to the next band is the least at one k-point, among the states within 0.1 eV of the edge.", "Values are capped at 50 mₑ. A heavier mass is only rough, and the interpolation's noise can make it far too light.", "Coordinates of k are in the reciprocal axes of the conventional cell.", "The remaining notes are on the crystal's structure and ground state.", "In a crystal of molecules, the gap in r²SCAN+rVV10 was typically 35 to 45% narrower than by G₀W₀ in our tests."], "caution": "Some of these results are doubtful; see the notes after them.", "structure": {"cell": {"a": 4.349, "b": 11.24, "c": 11.892, "alpha": 108.54, "beta": 100.41, "gamma": 99}, "sites": [["C", "2i", 0.0203, 0.3962, 0.1286], ["C", "2i", 0.0474, 0.8545, 0.0303], ["C", "2i", 0.1162, 0.2496, 0.9475], ["C", "2i", 0.1447, 0.7077, 0.85], ["C", "2i", 0.1492, 0.3751, 0.0273], ["C", "2i", 0.1777, 0.8331, 0.9294], ["C", "2i", 0.2228, 0.4109, 0.552], ["C", "2i", 0.2523, 0.2232, 0.8386], ["C", "2i", 0.3056, 0.8895, 0.5453], ["C", "2i", 0.3244, 0.8269, 0.4265], ["C", "2i", 0.3848, 0.3066, 0.5136], ["C", "2i", 0.3901, 0.2476, 0.3916], ["C", "2i", 0.4547, 0.8524, 0.638], ["H", "2i", 0.0467, 0.494, 0.1902], ["H", "2i", 0.0713, 0.9511, 0.0935], ["H", "2i", 0.1823, 0.9672, 0.5667], ["H", "2i", 0.2332, 0.4529, 0.6495], ["H", "2i", 0.2451, 0.6904, 0.7708], ["H", "2i", 0.2205, 0.8561, 0.3524], ["H", "2i", 0.276, 0.456, 0.0106], ["H", "2i", 0.3059, 0.9143, 0.9127], ["H", "2i", 0.2719, 0.2809, 0.3231], ["H", "2i", 0.4429, 0.3043, 0.7385], ["H", "2i", 0.4474, 0.9022, 0.7315], ["O", "2i", 0.2477, 0.1143, 0.772], ["O", "2i", 0.373, 0.3286, 0.8188], ["N", "2i", 0.0707, 0.4509, 0.4733], ["N", "2i", 0.4753, 0.7311, 0.3971]], "relaxed_in": "r²SCAN+rVV10", "starting_structure": "a measured one from the Crystallography Open Database"}, "values": {"electron_mass_mₑ": 2.9, "electron_masses_by_direction_mₑ": {"at 10° from b": 1.1, "at 17° from the normal to the bc plane": 12, "normal to the ab plane": "over 50"}, "electron_density_of_states_mass_mₑ": 6.8, "effective_density_of_conduction_states_at_300_K_per_cm3": 4.5e+20, "conduction_bottom_at": "zone-boundary point k = (0, 0.5, 0)", "distance_to_the_next_conduction_band_eV": 1.05, "hole_mass_mₑ": 0.89, "hole_masses_by_direction_mₑ": {"at 21° from [1−10]": 0.35, "at 27° from [110]": 2.0, "normal to the ab plane": "over 50"}, "hole_density_of_states_mass_mₑ": 2.1, "effective_density_of_valence_states_at_300_K_per_cm3": 7.8e+19, "valence_top_at": "zone-boundary point k = (0.5, 0, −0.5)", "distance_to_the_next_valence_band_eV": 0.22}, "ground_state": {"method": "r²SCAN+rVV10", "program": "dft", "energy_above_hull_meV_per_atom": 224, "magnetic_order": "none"}, "notes_on_the_results": {"notes": ["Electrons, whose edge lies at the zone-boundary point k = (0, 0.5, 0): 1.05 mₑ at 10° from b, 11.6 at 17° from the normal to the bc plane and 1200 normal to the ab plane, with a harmonic mean of 2.89. Their density-of-states mass, with all bands and valleys, is 6.81 mₑ. At the edge's own wavevector, the next band lies 1.21 eV higher. Among the states within 0.1 eV of the edge, that vertical distance falls to about 1.05 eV.", "Holes, whose edge lies at the zone-boundary point k = (0.5, 0, −0.5): 0.35 mₑ at 21° from [1−10], 1.96 at 27° from [110] and 4700 normal to the ab plane, with a harmonic mean of 0.89. Their density-of-states mass, with all bands and valleys, is 2.13 mₑ. At the edge's own wavevector, the next band lies 0.34 eV lower. Among the states within 0.1 eV of the edge, that vertical distance falls to about 0.22 eV.", "HSE06 puts the valence top at zone-boundary point k = (0.5, 0, 0), so the holes' masses may differ from these.", "The remaining notes are on the crystal's structure and ground state.", "Its volume ends 5% smaller than in the measured structure from which it began. The calculation leaves out thermal and zero-point expansion."]}, "run_times": {"this_property": ["r²SCAN+rVV10 single point with band energies, 6 runs (56 atoms, 20 k-points): from 8 s (bands at 1 k-point) to 39 s (bands at 320 k-points) on 16 vCPUs, summing to 2.5 min.", "BoltzTraP2, band interpolation and Boltzmann transport (56 atoms, 5 bands, 584 irreducible k-points): 5 s on 4 vCPUs (Intel Xeon).", "Together these used 40 vCPU-minutes."]}}